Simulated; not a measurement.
{"formula": "K4BiPu3S8", "space_group": "R-3m", "property": "Bader charges", "method": {"name": "r²SCAN+rVV10, with Bader's analysis of the density", "program": "our DFT code", "known_error": "In our tests on over 100 crystals, our DFT code's and VASP's mean charges of an element differed by 0.01 e in the median, and by about 0.3 e at most, in perchlorates, where our DFT code's match a calculation with all the electrons."}, "notes": ["Sites are numbered by element in the order of the structure's list, and are given only where an element's atoms differ by 0.05 e or more.", "A Bader charge is not an oxidation state: in a salt it's usually smaller, and in an alloy it also counts how the atoms share the space.", "Our own script averages the atoms' charges, and gives any maximum of the density on a bond between two like atoms of a non-metal or metalloid to those atoms.", "The values leave out spin–orbit coupling.", "The remaining notes are on the crystal's structure and ground state.", "A partly filled 5f shell has several states in r²SCAN, and a calculation can end in one that is up to 0.1 eV per atom above the lowest, with another gap and another ranking of the magnetic orders.", "r²SCAN puts the filled 5f levels of plutonium too high and the empty ones too low, so the real gap may be much wider than r²SCAN's.", "With spin–orbit coupling a gap in r²SCAN+rVV10 is usually too narrow, so it needn't be nearer the real one than the gap without.", "r²SCAN+rVV10 can choose the wrong magnetic order, or give one to a crystal that really has none."], "caution": "The crystal's structure or ground state is in some doubt; see the notes after the results.", "structure": {"cell": {"a": 8.268, "c": 21.718}, "sites": [["K", "3a", 0, 0, 0], ["K", "9e", 0.5, 0, 0], ["Bi", "3b", 0, 0, 0.5], ["Pu", "9d", 0.5, 0, 0.5], ["S", "6c", 0, 0, 0.2354], ["S", "18h", 0.1651, 0.8349, 0.0972]], "relaxed_in": "r²SCAN+rVV10", "starting_structure": "a calculated one from the Alexandria database"}, "values": {"mean_charges_e": {"K": 0.8, "Bi": 1.37, "Pu": 1.82, "S": -1.26}, "charges_of_unlike_sites_e": {"S1": -1.31, "S2": -1.24}, "mean_basin_volumes_Å3": {"K": 20.9, "Bi": 22.3, "Pu": 20.8, "S": 32.5}}, "ground_state": {"method": "r²SCAN+rVV10", "program": "our DFT code", "energy_above_hull_meV_per_atom": 0, "magnetic_order": "ferromagnetic", "kind_of_order_is_decided_in_this_method": false}, "notes_on_the_results": {"notes": ["The remaining notes are on the crystal's structure and ground state.", "The ground state's moments on plutonium are the spins alone, without the orbital moments that spin–orbit coupling brings. The real moments on plutonium, and their order, may be quite different, or they may vanish.", "The magnetic order is undecided, since the lowest states are too close to rank with confidence."]}, "run_times": {"this_property": ["Our DFT code, r²SCAN+rVV10 single point with Bader charges (16 atoms, 98 k-points, spin-polarised): 25 s on 16 vCPUs (AMD EPYC)."]}}